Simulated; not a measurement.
{"series": "Core levels after adsorption of oxidants on bare Cu(100)", "what_changes": "the oxidant", "about": "These values are gathered from the members' own records, and the series may have further members that aren't given here. A pair of members is compared in the methods that have both. The methods disagree on it if two put it in opposite orders, each by more than any stated margin, and it's otherwise too close to tell if one is within that margin. Signs are counted likewise. A percentage is null where the mean size is within the margin. Agreement between methods doesn't show that they're right.", "quantities": [{"quantity": "O 1s binding energy from the Fermi level, in eV", "methods_and_checks": ["Plane-wave PAW DFT in VASP 6.6.1, as the difference of total energies with and without a core hole, corrected on a surface for the hole's periodic images. Each functional takes the same structure, which r²SCAN+rVV10 in our DFT code relaxed, mostly from a learned potential's proposal. Each element's binding energies are tied to one measured line, so the functionals' agreement on their size shows little, and it's their changes between members that test them. The runs have a frozen core, and on our test molecules r²SCAN's 2p shifts of Al, Si, P and S were on average 6 to 7% larger than all-electron PySCF's, by up to 0.6 eV, and some metals' were off by as large a share or more. A small shift whose initial- and final-state parts nearly cancel can be off by a larger one. A member with unlike atoms of an element gives the sort that its note names. Unless the quantity names an element, that atom can be of another element from one member to the next, as the one that binds comes first. Outside metals each face has its own zero, its vacuum level, so a change of binding energy between faces includes that of their potentials, and spectra wouldn't show it as it stands. Members can differ in their site and coverage, and their own records have the known errors."], "members": [{"member": "H2O", "note": "1s of O in H2O, bonded to 2 H, and to Cu of the surface", "r²SCAN": 533.38, "RPBE": 533.28, "PBEsol": 533.24}, {"member": "H2O2", "note": "1s of O in H2O2, bonded to H and O, and to Cu of the surface", "r²SCAN": 532.3, "RPBE": 532.21, "PBEsol": 532.31}, {"member": "O2", "note": "1s of O in O2, bonded to O, and to 2 Cu of the surface", "r²SCAN": 530.43, "RPBE": 530.49, "PBEsol": 530.68}, {"member": "O3", "note": "1s of O in O3, bonded to O, and to 2 Cu of the surface", "r²SCAN": 530.86, "RPBE": 530.88, "PBEsol": 531.08}, {"member": "N2O", "note": "1s of O in N2O, bonded to N, and to Cu of the surface", "r²SCAN": 530.14, "RPBE": 530.21, "PBEsol": 530.37}], "agreement": {"margin": 0.1, "all methods": {"on_each_member's_sign": {"agree": 5, "disagree": 0}, "on_each_pair's_order": {"agree": 10, "disagree": 0}}, "RPBE against r²SCAN": {"on_each_member's_sign": {"agree": 5, "disagree": 0}, "on_each_pair's_order": {"agree": 10, "disagree": 0}, "mean_difference": -0.008, "mean_absolute_difference_as_percent_of_the_mean_size": 0.0, "mean_absolute_difference_in_changes_between_members_as_percent_of_their_mean_size": 5.9}, "PBEsol against r²SCAN": {"on_each_member's_sign": {"agree": 5, "disagree": 0}, "on_each_pair's_order": {"agree": 10, "disagree": 0}, "mean_difference": 0.114, "mean_absolute_difference_as_percent_of_the_mean_size": 0.0, "mean_absolute_difference_in_changes_between_members_as_percent_of_their_mean_size": 12.0}}}, {"quantity": "shift of the named atom's line from the free molecule's, in eV", "methods_and_checks": ["Plane-wave PAW DFT in VASP 6.6.1, as the difference of total energies with and without a core hole, corrected on a surface for the hole's periodic images. Each functional takes the same structure, which r²SCAN+rVV10 in our DFT code relaxed, mostly from a learned potential's proposal. Each element's binding energies are tied to one measured line, so the functionals' agreement on their size shows little, and it's their changes between members that test them. The runs have a frozen core, and on our test molecules r²SCAN's 2p shifts of Al, Si, P and S were on average 6 to 7% larger than all-electron PySCF's, by up to 0.6 eV, and some metals' were off by as large a share or more. A small shift whose initial- and final-state parts nearly cancel can be off by a larger one. A member with unlike atoms of an element gives the sort that its note names. Unless the quantity names an element, that atom can be of another element from one member to the next, as the one that binds comes first. Outside metals each face has its own zero, its vacuum level, so a change of binding energy between faces includes that of their potentials, and spectra wouldn't show it as it stands. Members can differ in their site and coverage, and their own records have the known errors."], "members": [{"member": "H2O", "note": "1s of O in H2O, bonded to 2 H, and to Cu of the surface; counted from free H2O's O bonded to 2 H", "r²SCAN": -1.93, "RPBE": -2.24, "PBEsol": -1.98}, {"member": "H2O2", "note": "1s of O in H2O2, bonded to H and O, and to Cu of the surface; counted from free H2O2's O bonded to H and O", "r²SCAN": -3.99, "RPBE": -4.26, "PBEsol": -3.98}, {"member": "O3", "note": "1s of O in O3, bonded to O, and to 2 Cu of the surface; counted from free O3's O bonded to O", "r²SCAN": -6.31, "RPBE": -6.32, "PBEsol": -6.02}, {"member": "N2O", "note": "1s of O in N2O, bonded to N, and to Cu of the surface; counted from free N2O's O bonded to N", "r²SCAN": -7.07, "RPBE": -7.06, "PBEsol": -6.77}], "agreement": {"margin": 0.1, "all methods": {"on_each_member's_sign": {"agree": 4, "disagree": 0}, "on_each_pair's_order": {"agree": 6, "disagree": 0}}, "RPBE against r²SCAN": {"on_each_member's_sign": {"agree": 4, "disagree": 0}, "on_each_pair's_order": {"agree": 6, "disagree": 0}, "mean_difference": -0.145, "mean_absolute_difference_as_percent_of_the_mean_size": 3.1, "mean_absolute_difference_in_changes_between_members_as_percent_of_their_mean_size": 6.9}, "PBEsol against r²SCAN": {"on_each_member's_sign": {"agree": 4, "disagree": 0}, "on_each_pair's_order": {"agree": 6, "disagree": 0}, "mean_difference": 0.138, "mean_absolute_difference_as_percent_of_the_mean_size": 3.4, "mean_absolute_difference_in_changes_between_members_as_percent_of_their_mean_size": 7.5}}}, {"quantity": "shift from the substrate's own line, of a surface atom that the species has changed, in eV", "methods_and_checks": ["Plane-wave PAW DFT in VASP 6.6.1, as the difference of total energies with and without a core hole, corrected on a surface for the hole's periodic images. Each functional takes the same structure, which r²SCAN+rVV10 in our DFT code relaxed, mostly from a learned potential's proposal. Each element's binding energies are tied to one measured line, so the functionals' agreement on their size shows little, and it's their changes between members that test them. The runs have a frozen core, and on our test molecules r²SCAN's 2p shifts of Al, Si, P and S were on average 6 to 7% larger than all-electron PySCF's, by up to 0.6 eV, and some metals' were off by as large a share or more. A small shift whose initial- and final-state parts nearly cancel can be off by a larger one. A member with unlike atoms of an element gives the sort that its note names. Unless the quantity names an element, that atom can be of another element from one member to the next, as the one that binds comes first. Outside metals each face has its own zero, its vacuum level, so a change of binding energy between faces includes that of their potentials, and spectra wouldn't show it as it stands. Members can differ in their site and coverage, and their own records have the known errors."], "members": [{"member": "H2O", "note": "2p3/2 of surface Cu bonded to 8 Cu, and to O of the species", "r²SCAN": -0.47, "RPBE": -0.48, "PBEsol": -0.48}, {"member": "H2O2", "note": "2p3/2 of surface Cu bonded to 8 Cu, and to O of the species", "r²SCAN": -0.39, "RPBE": -0.41, "PBEsol": -0.41}, {"member": "O2", "note": "2p3/2 of surface Cu bonded to 8 Cu, and to O of the species", "r²SCAN": -0.5, "RPBE": -0.48, "PBEsol": -0.47}, {"member": "O3", "note": "2p3/2 of surface Cu bonded to 8 Cu, and to O of the species", "r²SCAN": -0.51, "RPBE": -0.49, "PBEsol": -0.48}, {"member": "N2O", "note": "2p3/2 of surface Cu bonded to 8 Cu, and to N of the species", "r²SCAN": -0.37, "RPBE": -0.35, "PBEsol": -0.35}], "agreement": {"margin": 0.1, "all methods": {"on_each_member's_sign": {"agree": 5, "disagree": 0}, "on_each_pair's_order": {"agree": 2, "disagree": 0, "too_close_to_tell": 8}}, "RPBE against r²SCAN": {"on_each_member's_sign": {"agree": 5, "disagree": 0}, "on_each_pair's_order": {"agree": 2, "disagree": 0, "too_close_to_tell": 8}, "mean_difference": 0.006, "mean_absolute_difference_as_percent_of_the_mean_size": 4.0, "mean_absolute_difference_in_changes_between_members_as_percent_of_their_mean_size": null}, "PBEsol against r²SCAN": {"on_each_member's_sign": {"agree": 5, "disagree": 0}, "on_each_pair's_order": {"agree": 2, "disagree": 0, "too_close_to_tell": 8}, "mean_difference": 0.01, "mean_absolute_difference_as_percent_of_the_mean_size": 4.9, "mean_absolute_difference_in_changes_between_members_as_percent_of_their_mean_size": null}}}]}